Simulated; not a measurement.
{"formula": "GdCuSn", "space_group": "P6_3mc", "property": "a calculation that gave no result", "of": {"calculation": "the Boltzmann equation for a magnet"}, "method": {"name": "An attempt at harmonic phonons and their coupling to each spin's electrons by linear response in PBEsol, without spin–orbit coupling, and then at the Boltzmann equation", "program": "dft"}, "notes": ["The remaining notes are on the crystal's structure and ground state.", "A real form can lie above another if it is made at high pressure or temperature. DFT can also misrank two forms, as r²SCAN puts rutile above anatase, and hcp Co above bcc.", "r²SCAN can choose the wrong magnetic order in a metal."], "structure": {"cell": {"a": 4.539, "c": 7.38}, "sites": [["Gd", "2a", 0, 0, 0], ["Cu", "2b", "1/3", "2/3", 0.1818], ["Sn", "2b", "1/3", "2/3", 0.7688]], "relaxed_in": "r²SCAN", "starting_structure": "a calculated one from the Materials Project"}, "ground_state": {"method": "r²SCAN", "program": "dft", "energy_above_hull_meV_per_atom": 6, "magnetic_order": "antiferromagnetic"}, "notes_on_the_results": {"notes": ["No value is given. Its electrons' response to the phonons didn't converge. For the linear response, the crystal was first relaxed again in PBEsol, where its volume is 3.4% smaller. The moments within its atoms' spheres are 2% below the ground state's. PBEsol treats the f electrons of Gd as ordinary band electrons, which is wrong where they are nearly localised.", "The remaining notes are on the crystal's structure and ground state.", "The crystal lies 6 meV per atom above another structure of this formula, one built by analogy with a form of GdAuSn, in space group F-43m."]}, "run_times": {"this_calculation": ["PBEsol single point (12 atoms, 45 k-points, spin-polarised): 12 s on 4 vCPUs (AMD EPYC).", "PBEsol single point (12 atoms, 350 k-points, spin-polarised): 12 s on 16 vCPUs (AMD EPYC).", "PBEsol relaxation (12 atoms, 144 k-points, spin-polarised, 5 steps): 20 s on 16 vCPUs (AMD EPYC).", "PBEsol DFPT electron–phonon coupling with its ground state and Boltzmann resistivity, with its SCF unconverged (12 atoms, 216 k-points, 8-point q-mesh, spin-polarised): 6.5 h on 60 vCPUs (Intel Xeon).", "Together these used 389 vCPU-hours."]}}